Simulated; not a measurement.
{"formula": "Pd2MnSb", "space_group": "Fm-3m", "property": "orbital make-up of the electronic states", "method": {"name": "r²SCAN, with Löwdin's projections of the states", "program": "our DFT code", "known_error": "In our tests on 61 crystals, our DFT code and VASP agreed within 0.05 eV on a centre and 1 point on a share nine times in ten, but another choice of orbitals often changes a share by 10 to 60% of itself, and typically moves a centre by 0.1 eV, or by 0.3 for an early metal's d and 0.7 for a metal's p."}, "notes": ["Our DFT code projects the states on free atoms' orbitals, made orthogonal by Löwdin's method, and our own script averages over energy, so counts and shares are approximate.", "A shell's centre is the mean energy of the middle 80% of its filled states, over all its element's atoms, and its marks are the means around their 10% and 90% points. Its count includes its share of the bonds, so a formally empty shell has one too.", "Energies are from the Fermi level, and states are counted down to −12 eV, or −17 for Sb 5s and Sb 5p. A shell may have gaps between its marks, so its centre is a mean and needn't be a level. Weight in a distant band can pull a mark far out, and the centre too.", "Densities of states are of both spins, and are converged to about 5%, except beside narrow peaks and in dips. Those at the Fermi level are averaged over about 0.1 eV, so beside a steep edge they take in its tail.", "The rest of the states lies in shells that aren't named, such as most elements' outer s, or in no orbital, as between the atoms. Most metals' empty p shells aren't projected on, so their neighbours' counts and shares take in part of that weight.", "These states are calculated without spin–orbit coupling, which would split Sb 5p.", "The remaining notes are on the crystal's structure and ground state.", "r²SCAN can give a metal moments that are too large, or that the real one lacks, and can choose the wrong order."], "structure": {"cell": {"a": 6.439}, "sites": [["Pd", "8c", 0.25, 0.25, 0.25], ["Mn", "4a", 0, 0, 0], ["Sb", "4b", 0.5, 0.5, 0.5]], "relaxed_in": "r²SCAN", "starting_structure": "a measured one from the Crystallography Open Database"}, "values": {"filled_shells": {"Pd 4d": {"electrons_per_atom": 9.4, "centre_eV": -3.45, "lower_mark_eV": -5.3, "upper_mark_eV": -1.7}, "Mn 3d": {"electrons_per_atom": 5.5, "centre_eV": -3.58, "lower_mark_eV": -5.1, "upper_mark_eV": -1.9}, "Sb 5s": {"electrons_per_atom": 1.6, "centre_eV": -10.26, "lower_mark_eV": -11.5, "upper_mark_eV": -2.5}, "Sb 5p": {"electrons_per_atom": 3.7, "centre_eV": -4.34, "lower_mark_eV": -6.6, "upper_mark_eV": -0.7}}, "states_at_the_fermi_level_per_eV_per_atom": 0.32, "mean_states_per_eV_per_atom_in_ranges_from_the_fermi_level": {"−1.5 to 0 eV": 0.56, "−0.3 to 0 eV": 0.36, "0 to 0.3 eV": 0.28, "0 to 1.5 eV": 0.35}, "shares_at_the_fermi_level_percent": {"Sb 5p": 34, "Pd 4d": 32, "Mn 3d": 16, "Sb 5s": 4, "the rest": 14}, "states_at_the_fermi_level_per_eV_per_atom_of_its_element": {"Pd 4d": 0.21, "Mn 3d": 0.21, "Sb 5s": 0.058, "Sb 5p": 0.44}}, "ground_state": {"method": "r²SCAN", "program": "our DFT code", "energy_above_hull_meV_per_atom": 40, "magnetic_order": "ferromagnetic"}, "notes_on_the_results": {"notes": ["Within 1.5 eV of the Fermi level the density of states, per eV and atom and averaged over about 0.1 eV, is highest (0.92) at −1.25 eV. It stays above half of that from −1.43 to −0.33 eV. Within 1.5 eV of the Fermi level it is lowest (0.28) at +0.20 eV."]}, "run_times": {"this_property": ["Our DFT code, r²SCAN single point with density of states (4 atoms, 10×10×10 k-mesh, 18×18×18 k-mesh for the density of states, spin-polarised): 17 s on 4 vCPUs (AMD EPYC)."]}}